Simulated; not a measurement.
{"formula": "TiPd3In", "space_group": "C2/m", "property": "Bader charges", "method": {"name": "r²SCAN, with Bader's analysis of the density", "program": "our DFT code", "known_error": "In our tests on over 100 crystals, our DFT code's and VASP's mean charges of an element differed by 0.01 e in the median, and by about 0.3 e at most, in perchlorates, where our DFT code's match a calculation with all the electrons."}, "notes": ["Sites are numbered by element in the order of the structure's list, and are given only where an element's atoms differ by 0.05 e or more.", "A Bader charge is not an oxidation state: in a salt it's usually smaller, and in an alloy it also counts how the atoms share the space.", "Our own script averages the atoms' charges, and gives any maximum of the density on a bond between two like atoms of a non-metal or metalloid to those atoms.", "Electrons between the atoms, as in an electride, count as an atom's unless the density has a maximum there."], "caution": "The crystal's structure or ground state is in some doubt; see the notes after the results.", "values": {"mean_charges_e": {"Ti": 1.48, "Pd": -0.67, "In": 0.53}, "charges_of_unlike_sites_e": {"Pd1": -0.54, "Pd2": -0.64, "Pd3": -0.84}, "mean_basin_volumes_Å3": {"Ti": 10.2, "Pd": 18.0, "In": 16.1}}, "structure": {"cell": {"a": 8.847, "b": 3.841, "c": 9.443, "beta": 92.43}, "sites": [["Ti", "4i", 0.0688, 0, 0.143], ["Pd", "4i", 0.1451, 0, 0.4364], ["Pd", "4i", 0.2528, 0, 0.7624], ["Pd", "4i", 0.3584, 0, 0.0499], ["In", "4i", 0.4397, 0, 0.3507]], "relaxed_in": "r²SCAN", "starting_structure": "a calculated one from the Alexandria database"}, "ground_state": {"method": "r²SCAN", "program": "our DFT code", "energy_above_hull_meV_per_atom": 24, "magnetic_order": "none"}, "notes_on_the_results": {"notes": ["The remaining notes are on the crystal's structure and ground state.", "Another structure of this formula, one from Alexandria in space group C2/c, lies 10 meV per atom below the crystal."]}, "run_times": {"this_property": ["Our DFT code, r²SCAN single point with Bader charges (10 atoms, 648 k-points): 19 s on 16 vCPUs (AMD EPYC)."]}}